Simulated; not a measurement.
{"material": "amorphous Si₀.₈Ca₀.₂O₁.₃₁N₀.₃₃ on GaN", "family": "amorphous insulators on GaN and silicon carbide", "design": {"channel": "GaN", "host": "Si", "guest": "Ca", "share": 0.2, "nitrogen": 0.2}, "what": "one periodic stack of amorphous Si₀.₈Ca₀.₂O₁.₃₁N₀.₃₃ and GaN(0001), with two interfaces", "formula": "Ca10Ga120H18N138O72Si40", "method": "Quenched from the melt with the learned potential PET-MAD, and partly relaxed in r²SCAN with the channel's inner planes held. The barriers use this stack's line-up, HSE06 edges for the channel, and dielectric-dependent PBE0 edges for the vibrating glass. The channel is two mirrored halves, whose backs are capped with hydrogen and face each other across a gap.", "check_against_measurements": {"summary": "Barriers for holes were compared with 18 photoemission values from three groups, mostly of simple oxides on GaN. A change of insulator within one group's values was 0.63 eV off, against 1.03 eV for predicting no change, but among the metal oxides alone it was hardly better than predicting no change. Barriers for electrons failed the same check (1.6 eV off, no better than no change), and oxynitrides, the interface's own dipole and the other properties are unchecked.", "properties": {"barrier for holes": {"bar": "missed, with an error in a change of 0.63 eV, where 0.5 was allowed and predicting no change gives 1.03", "least_change_taken_as_resolved": "0.65 eV"}}, "failed": {"barrier for electrons": "an error in a change of 1.63 eV, against a bar of 0.50 and 1.60 for predicting no change"}}, "known_limit": "Against 12 measured cases on GaN and SiC, ten of this method's conduction edges were within about 0.8 eV, as often high as low. MgO's was about 3 eV too low, and that of an oxide of Al and Ti 1.5 eV too high. So a change in the barrier for electrons between insulators was no better than predicting none.", "caveats": ["By our own rule, a cell is partly crystallised if its cations' strongest Bragg peak is over half a perfect crystal's. Glassy ones have 0.15 to 0.4 of it, and some lie between.", "The hybrid's gaps of these glasses can miss those of real films by about 2 eV either way. Silica's is 9.9 eV against a measured 8.9 (Afanas'ev and Stesmans, 2000), and MgO's barriers on GaN are 2.3 eV for holes and 0.1 for electrons, against a measured 1.2 and 2.8 (Supardan and colleagues, 2019)."], "against_photoemission": "This very pair wasn't compared. In the check's SiO₂ on GaN, the barrier for holes is within 0.1 eV of the median of 2 series of measurements (whose values span 1.2 eV). Nitrogen moves the valence edge, and this design may miss by another amount.", "quench_ps": 13.8, "partly_crystallised": false, "strongest_bragg_peak_of_the_cations": 0.157, "barriers_ev": {"electrons": 2.735, "holes": 0.999}, "r2scan_gap_at_one_k_point_ev": 1.617, "largest_force_left_ev_angstrom": 0.084, "structure_from_learned_potential": {"lattice_angstrom": [[9.567, 5.524, 0.0], [-9.567, 5.524, 0.0], [0.0, 0.0, 48.572]], "sites_fractional": [["Ga", 0.0068, 0.4981, 0.578], ["Ga", 0.1736, 0.8358, 0.5793], ["Ga", 0.9998, 0.9996, 0.577], ["Ga", 0.1691, 0.3326, 0.5792], ["Ga", 0.338, 0.6663, 0.5763], ["Ga", 0.3348, 0.1701, 0.5767], ["Ga", 0.5057, 0.5039, 0.5779], ["Ga", 0.667, 0.8304, 0.5764], ["Ga", 0.5027, 0.0023, 0.5778], ["Ga", 0.6756, 0.3413, 0.5758], ["Ga", 0.8432, 0.6733, 0.5761], ["Ga", 0.8365, 0.1673, 0.577], ["N", 0.1707, 0.6696, 0.5652], ["N", 0.3356, 0.0025, 0.5649], ["N", 0.1665, 0.166, 0.5646], ["N", 0.3366, 0.4978, 0.5644], ["N", 0.5032, 0.8372, 0.5642], ["N", 0.504, 0.3348, 0.5642], ["N", 0.6732, 0.6681, 0.5633], ["N", 0.8346, 0.9989, 0.5632], ["N", 0.6685, 0.1696, 0.565], ["N", 0.8439, 0.5053, 0.5638], ["N", 0.01, 0.8379, 0.565], ["N", 0.004, 0.3318, 0.564], ["Ga", 0.1668, 0.6672, 0.5246], ["Ga", 0.3333, 1.0, 0.5245], ["Ga", 0.1662, 0.167, 0.5243], ["Ga", 0.3335, 0.4989, 0.5244], ["Ga", 0.5007, 0.8342, 0.524], ["Ga", 0.5004, 0.3337, 0.5241], ["Ga", 0.6672, 0.6667, 0.5238], ["Ga", 0.8335, 0.9998, 0.5238], ["Ga", 0.6669, 0.1667, 0.5243], ["Ga", 0.8353, 0.5008, 0.5239], ["Ga", 0.0019, 0.8343, 0.5243], ["Ga", 0.0008, 0.333, 0.5243], ["N", 0.0, 0.5, 0.511], ["N", 0.1667, 0.8333, 0.511], ["N", 0.0, 0.0, 0.511], ["N", 0.1667, 0.3333, 0.511], ["N", 0.3333, 0.6667, 0.511], ["N", 0.3333, 0.1667, 0.511], ["N", 0.5, 0.5, 0.511], ["N", 0.6667, 0.8333, 0.511], ["N", 0.5, 0.0, 0.511], ["N", 0.6667, 0.3333, 0.511], ["N", 0.8333, 0.6667, 0.511], ["N", 0.8333, 0.1667, 0.511], ["Ga", 0.0, 0.5, 0.4707], ["Ga", 0.1667, 0.8333, 0.4707], ["Ga", 0.0, 0.0, 0.4707], ["Ga", 0.1667, 0.3333, 0.4707], ["Ga", 0.3333, 0.6667, 0.4707], ["Ga", 0.3333, 0.1667, 0.4707], ["Ga", 0.5, 0.5, 0.4707], ["Ga", 0.6667, 0.8333, 0.4707], ["Ga", 0.5, 0.0, 0.4707], ["Ga", 0.6667, 0.3333, 0.4707], ["Ga", 0.8333, 0.6667, 0.4707], ["Ga", 0.8333, 0.1667, 0.4707], ["N", 0.1667, 0.6667, 0.4575], ["N", 0.3333, 1.0, 0.4575], ["N", 0.1667, 0.1667, 0.4575], ["N", 0.3333, 0.5, 0.4575], ["N", 0.5, 0.8333, 0.4575], ["N", 0.5, 0.3333, 0.4575], ["N", 0.6667, 0.6667, 0.4575], ["N", 0.8333, 1.0, 0.4575], ["N", 0.6667, 0.1667, 0.4575], ["N", 0.8333, 0.5, 0.4575], ["N", 0.0, 0.8333, 0.4575], ["N", 1.0, 0.3333, 0.4575], ["Ga", 0.1667, 0.6667, 0.4172], ["Ga", 0.3333, 1.0, 0.4172], ["Ga", 0.1667, 0.1667, 0.4172], ["Ga", 0.3333, 0.5, 0.4172], ["Ga", 0.5, 0.8333, 0.4172], ["Ga", 0.5, 0.3333, 0.4172], ["Ga", 0.6667, 0.6667, 0.4172], ["Ga", 0.8333, 1.0, 0.4172], ["Ga", 0.6667, 0.1667, 0.4172], ["Ga", 0.8333, 0.5, 0.4172], ["Ga", 0.0, 0.8333, 0.4172], ["Ga", 1.0, 0.3333, 0.4172], ["N", 0.0, 0.5, 0.4041], ["N", 0.1667, 0.8333, 0.4041], ["N", 0.0, 0.0, 0.4041], ["N", 0.1667, 0.3333, 0.4041], ["N", 0.3333, 0.6667, 0.4041], ["N", 0.3333, 0.1667, 0.4041], ["N", 0.5, 0.5, 0.4041], ["N", 0.6667, 0.8333, 0.4041], ["N", 0.5, 0.0, 0.4041], ["N", 0.6667, 0.3333, 0.4041], ["N", 0.8333, 0.6667, 0.4041], ["N", 0.8333, 0.1667, 0.4041], ["Ga", 0.0, 0.5, 0.3638], ["Ga", 0.1667, 0.8333, 0.3638], ["Ga", 0.0, 0.0, 0.3638], ["Ga", 0.1667, 0.3333, 0.3638], ["Ga", 0.3333, 0.6667, 0.3638], ["Ga", 0.3333, 0.1667, 0.3638], ["Ga", 0.5, 0.5, 0.3638], ["Ga", 0.6667, 0.8333, 0.3638], ["Ga", 0.5, 0.0, 0.3638], ["Ga", 0.6667, 0.3333, 0.3638], ["Ga", 0.8333, 0.6667, 0.3638], ["Ga", 0.8333, 0.1667, 0.3638], ["N", 0.1667, 0.6667, 0.3506], ["N", 0.3333, 1.0, 0.3506], ["N", 0.1667, 0.1667, 0.3506], ["N", 0.3333, 0.5, 0.3506], ["N", 0.5, 0.8333, 0.3506], ["N", 0.5, 0.3333, 0.3506], ["N", 0.6667, 0.6667, 0.3506], ["N", 0.8333, 1.0, 0.3506], ["N", 0.6667, 0.1667, 0.3506], ["N", 0.8333, 0.5, 0.3506], ["N", 0.0, 0.8333, 0.3506], ["N", 1.0, 0.3333, 0.3506], ["H", 0.3333, 1.0, 0.3296], ["H", 0.1667, 0.1667, 0.3296], ["H", 0.3333, 0.5, 0.3296], ["H", 0.5, 0.8333, 0.3296], ["H", 0.6667, 0.6667, 0.3296], ["H", 0.6667, 0.1667, 0.3296], ["H", 0.8333, 0.5, 0.3296], ["H", 0.0, 0.8333, 0.3296], ["H", 1.0, 0.3333, 0.3296], ["Ga", 0.0093, 0.5058, 0.9953], ["Ga", 0.1697, 0.833, 0.0021], ["Ga", 0.9988, 0.0005, 0.001], ["Ga", 0.1634, 0.3332, 0.998], ["Ga", 0.3348, 0.6684, 0.9994], ["Ga", 0.3277, 0.1674, 0.0024], ["Ga", 0.5003, 0.5039, 0.9986], ["Ga", 0.6731, 0.8411, 0.9976], ["Ga", 0.5012, 0.0008, 0.9988], ["Ga", 0.6555, 0.328, 0.0003], ["Ga", 0.8319, 0.6655, 0.0055], ["Ga", 0.8345, 0.1667, 0.0029], ["N", 0.1684, 0.6663, 0.0142], ["N", 0.3357, 0.0025, 0.0134], ["N", 0.1608, 0.1676, 0.0148], ["N", 0.3311, 0.4995, 0.012], ["N", 0.5045, 0.8352, 0.0118], ["N", 0.4986, 0.3361, 0.0143], ["N", 0.6677, 0.6721, 0.0125], ["N", 0.8326, 0.998, 0.0147], ["N", 0.6659, 0.1691, 0.0132], ["N", 0.8311, 0.4958, 0.0101], ["N", 0.9997, 0.8325, 0.0135], ["N", 0.0008, 0.3384, 0.0125], ["Ga", 0.1669, 0.6655, 0.0535], ["Ga", 0.3345, 0.0007, 0.0536], ["Ga", 0.1656, 0.1676, 0.054], ["Ga", 0.3323, 0.4993, 0.0526], ["Ga", 0.5008, 0.8336, 0.0526], ["Ga", 0.4999, 0.3341, 0.0539], ["Ga", 0.6649, 0.6677, 0.0536], ["Ga", 0.8329, 0.9989, 0.054], ["Ga", 0.666, 0.1666, 0.0536], ["Ga", 0.834, 0.4977, 0.0531], ["Ga", 0.0014, 0.8348, 0.0543], ["Ga", 0.0017, 0.3352, 0.0528], ["N", 0.0, 0.5, 0.0666], ["N", 0.1667, 0.8333, 0.0666], ["N", 0.0, 0.0, 0.0666], ["N", 0.1667, 0.3333, 0.0666], ["N", 0.3333, 0.6667, 0.0666], ["N", 0.3333, 0.1667, 0.0666], ["N", 0.5, 0.5, 0.0666], ["N", 0.6667, 0.8333, 0.0666], ["N", 0.5, 0.0, 0.0666], ["N", 0.6667, 0.3333, 0.0666], ["N", 0.8333, 0.6667, 0.0666], ["N", 0.8333, 0.1667, 0.0666], ["Ga", 0.0, 0.5, 0.1069], ["Ga", 0.1667, 0.8333, 0.1069], ["Ga", 0.0, 0.0, 0.1069], ["Ga", 0.1667, 0.3333, 0.1069], ["Ga", 0.3333, 0.6667, 0.1069], ["Ga", 0.3333, 0.1667, 0.1069], ["Ga", 0.5, 0.5, 0.1069], ["Ga", 0.6667, 0.8333, 0.1069], ["Ga", 0.5, 0.0, 0.1069], ["Ga", 0.6667, 0.3333, 0.1069], ["Ga", 0.8333, 0.6667, 0.1069], ["Ga", 0.8333, 0.1667, 0.1069], ["N", 0.1667, 0.6667, 0.1201], ["N", 0.3333, 1.0, 0.1201], ["N", 0.1667, 0.1667, 0.1201], ["N", 0.3333, 0.5, 0.1201], ["N", 0.5, 0.8333, 0.1201], ["N", 0.5, 0.3333, 0.1201], ["N", 0.6667, 0.6667, 0.1201], ["N", 0.8333, 1.0, 0.1201], ["N", 0.6667, 0.1667, 0.1201], ["N", 0.8333, 0.5, 0.1201], ["N", 0.0, 0.8333, 0.1201], ["N", 1.0, 0.3333, 0.1201], ["Ga", 0.1667, 0.6667, 0.1604], ["Ga", 0.3333, 1.0, 0.1604], ["Ga", 0.1667, 0.1667, 0.1604], ["Ga", 0.3333, 0.5, 0.1604], ["Ga", 0.5, 0.8333, 0.1604], ["Ga", 0.5, 0.3333, 0.1604], ["Ga", 0.6667, 0.6667, 0.1604], ["Ga", 0.8333, 1.0, 0.1604], ["Ga", 0.6667, 0.1667, 0.1604], ["Ga", 0.8333, 0.5, 0.1604], ["Ga", 0.0, 0.8333, 0.1604], ["Ga", 1.0, 0.3333, 0.1604], ["N", 0.0, 0.5, 0.1736], ["N", 0.1667, 0.8333, 0.1736], ["N", 0.0, 0.0, 0.1736], ["N", 0.1667, 0.3333, 0.1736], ["N", 0.3333, 0.6667, 0.1736], ["N", 0.3333, 0.1667, 0.1736], ["N", 0.5, 0.5, 0.1736], ["N", 0.6667, 0.8333, 0.1736], ["N", 0.5, 0.0, 0.1736], ["N", 0.6667, 0.3333, 0.1736], ["N", 0.8333, 0.6667, 0.1736], ["N", 0.8333, 0.1667, 0.1736], ["Ga", 0.0, 0.5, 0.2139], ["Ga", 0.1667, 0.8333, 0.2139], ["Ga", 0.0, 0.0, 0.2139], ["Ga", 0.1667, 0.3333, 0.2139], ["Ga", 0.3333, 0.6667, 0.2139], ["Ga", 0.3333, 0.1667, 0.2139], ["Ga", 0.5, 0.5, 0.2139], ["Ga", 0.6667, 0.8333, 0.2139], ["Ga", 0.5, 0.0, 0.2139], ["Ga", 0.6667, 0.3333, 0.2139], ["Ga", 0.8333, 0.6667, 0.2139], ["Ga", 0.8333, 0.1667, 0.2139], ["N", 0.1667, 0.6667, 0.2271], ["N", 0.3333, 1.0, 0.2271], ["N", 0.1667, 0.1667, 0.2271], ["N", 0.3333, 0.5, 0.2271], ["N", 0.5, 0.8333, 0.2271], ["N", 0.5, 0.3333, 0.2271], ["N", 0.6667, 0.6667, 0.2271], ["N", 0.8333, 1.0, 0.2271], ["N", 0.6667, 0.1667, 0.2271], ["N", 0.8333, 0.5, 0.2271], ["N", 0.0, 0.8333, 0.2271], ["N", 1.0, 0.3333, 0.2271], ["H", 0.3333, 1.0, 0.2481], ["H", 0.1667, 0.1667, 0.2481], ["H", 0.3333, 0.5, 0.2481], ["H", 0.5, 0.8333, 0.2481], ["H", 0.6667, 0.6667, 0.2481], ["H", 0.6667, 0.1667, 0.2481], ["H", 0.8333, 0.5, 0.2481], ["H", 0.0, 0.8333, 0.2481], ["H", 1.0, 0.3333, 0.2481], ["Si", 0.6487, 0.8693, 0.8188], ["N", 0.3084, 0.1955, 0.9652], ["O", 0.1058, 0.4766, 0.821], ["N", 0.3134, 0.1764, 0.8713], ["O", 0.8244, 0.0168, 0.6576], ["O", 0.1606, 0.1268, 0.6577], ["O", 0.6781, 0.8067, 0.7407], ["Ca", 0.0128, 0.8594, 0.6503], ["O", 0.5979, 0.8131, 0.8502], ["N", 0.2786, 0.1044, 0.7078], ["Si", 0.8205, 0.7065, 0.8962], ["O", 0.699, 0.2255, 0.9236], ["Ca", 0.9353, 0.3096, 0.9349], ["O", 0.7895, 0.6041, 0.779], ["O", 0.3399, 0.6642, 0.7078], ["N", 0.8219, 0.1256, 0.6141], ["Ca", 0.0107, 0.0833, 0.8822], ["O", 0.2535, 0.8217, 0.7954], ["N", 0.6436, 0.7422, 0.797], ["O", 0.3853, 0.3603, 0.6556], ["O", 0.4182, 0.6612, 0.7631], ["Si", 0.3899, 0.0654, 0.6917], ["Si", 0.0973, 0.4107, 0.6352], ["Si", 0.7474, 0.5284, 0.689], ["N", 0.5581, 0.5191, 0.6146], ["Si", 0.7106, 0.2428, 0.6916], ["Si", 0.5542, 0.1355, 0.9394], ["O", 0.8572, 0.6657, 0.6152], ["Si", 0.516, 0.4333, 0.7353], ["Si", 0.454, 0.3366, 0.9526], ["Ca", 0.7012, 0.4325, 0.9147], ["N", 0.2593, 0.7498, 0.7443], ["O", 0.3619, 0.8047, 0.6553], ["O", 0.1402, 0.7517, 0.6979], ["O", 0.6663, 0.5416, 0.8283], ["O", 0.1795, 0.1288, 0.9188], ["O", 0.4461, 0.3229, 0.918], ["Si", 0.2163, 0.8459, 0.764], ["Si", 0.3169, 0.1484, 0.7426], ["Si", 0.2916, 0.613, 0.7414], ["O", 0.9781, 0.3036, 0.657], ["Ca", 0.5315, 0.225, 0.6395], ["Si", 0.2175, 0.3377, 0.7297], ["Ca", 0.0562, 0.8585, 0.9299], ["O", 0.5444, 0.204, 0.6908], ["O", 0.1706, 0.8144, 0.965], ["O", 0.4544, 0.877, 0.8882], ["N", 0.5139, 0.5012, 0.9607], ["Ca", 0.8228, 0.9904, 0.717], ["O", 0.474, 0.0112, 0.6162], ["Si", 0.7645, 0.5118, 0.8507], ["Si", 0.3733, 0.8769, 0.8194], ["O", 0.8757, 0.4866, 0.8339], ["Si", 0.2501, 0.0238, 0.8549], ["N", 0.0424, 0.7798, 0.7523], ["N", 0.1739, 0.3261, 0.6187], ["O", 0.1239, 0.2366, 0.704], ["O", 0.7947, 0.4111, 0.6873], ["O", 0.3344, 0.6907, 0.9613], ["Si", 0.1536, 0.1623, 0.9515], ["Si", 0.1894, 0.6866, 0.9509], ["Ca", 0.471, 0.4539, 0.8662], ["O", 0.6523, 0.6245, 0.8999], ["O", 0.409, 0.6211, 0.884], ["O", 0.769, 0.1857, 0.7147], ["O", 0.7065, 0.1781, 0.6606], ["N", 0.4018, 0.0613, 0.9179], ["Si", 0.0684, 0.1412, 0.7727], ["O", 0.8943, 0.0914, 0.9197], ["Si", 0.9693, 0.9433, 0.8182], ["O", 0.3806, 0.4193, 0.7192], ["O", 0.3419, 0.0221, 0.6594], ["O", 0.8594, 0.6544, 0.8676], ["Si", 0.3562, 0.6604, 0.6453], ["O", 0.6438, 0.4959, 0.7141], ["Si", 0.3314, 0.8981, 0.9013], ["O", 0.4787, 0.2766, 0.7451], ["O", 0.0933, 0.9935, 0.8418], ["Si", 0.7123, 0.5298, 0.6244], ["Si", 0.9456, 0.4335, 0.8117], ["Si", 0.2549, 0.2513, 0.6354], ["O", 0.0779, 0.2374, 0.8013], ["N", 0.6702, 0.5293, 0.6589], ["O", 0.6845, 0.8346, 0.6142], ["O", 0.8358, 0.1394, 0.9662], ["O", 0.0465, 0.0023, 0.7888], ["O", 0.527, 0.0174, 0.9615], ["Si", 0.4456, 0.7555, 0.8663], ["Si", 0.338, 0.1665, 0.9045], ["O", 0.9116, 0.5444, 0.7342], ["Si", 0.8193, 0.9746, 0.624], ["O", 0.3014, 0.0143, 0.759], ["O", 0.2192, 0.9041, 0.8795], ["O", 0.9619, 0.9712, 0.6155], ["O", 0.4099, 0.9433, 0.705], ["Si", 0.3409, 0.9122, 0.6356], ["N", 0.165, 0.4441, 0.7423], ["N", 0.848, 0.2629, 0.8039], ["O", 0.136, 0.298, 0.9588], ["O", 0.9991, 0.9596, 0.6944], ["O", 0.6541, 0.3932, 0.8701], ["O", 0.7148, 0.8665, 0.9587], ["O", 0.879, 0.6495, 0.9212], ["O", 0.8892, 0.6815, 0.6944], ["O", 0.7058, 0.3841, 0.6141], ["O", 0.5729, 0.2814, 0.9597], ["Si", 0.8538, 0.0184, 0.9496], ["O", 0.2093, 0.5309, 0.6555], ["O", 0.4799, 0.6372, 0.6579], ["O", 0.8868, 0.7775, 0.8181], ["O", 0.975, 0.5259, 0.7833], ["O", 0.1927, 0.8498, 0.6192], ["O", 0.9395, 0.1251, 0.7553], ["O", 0.5548, 0.5381, 0.7606], ["O", 0.3515, 0.0016, 0.8332], ["Ca", 0.9175, 0.3196, 0.7505], ["Si", 0.9105, 0.1722, 0.8187], ["Si", 0.1536, 0.3636, 0.8281], ["O", 0.3276, 0.1882, 0.615], ["Si", 0.513, 0.518, 0.6479], ["Ca", 0.521, 0.6727, 0.929], ["Si", 0.7379, 0.6619, 0.8048], ["O", 0.9124, 0.873, 0.8974], ["N", 0.046, 0.5293, 0.9573], ["Si", 0.5795, 0.6985, 0.763], ["Si", 0.2937, 0.7818, 0.7102], ["O", 0.0309, 0.4746, 0.6144], ["N", 0.0028, 0.0123, 0.9617], ["O", 0.3404, 0.756, 0.8422], ["Si", 0.9261, 0.6164, 0.7652], ["O", 0.3644, 0.6719, 0.6128], ["O", 0.5372, 0.9234, 0.8093], ["O", 0.3042, 0.408, 0.8359], ["N", 0.2152, 0.2146, 0.7537], ["Si", 0.1378, 0.107, 0.6915], ["N", 0.8373, 0.9951, 0.822], ["Si", 0.8361, 0.1682, 0.6474], ["O", 0.0144, 0.2434, 0.847], ["O", 0.2261, 0.7575, 0.9194], ["Si", 0.005, 0.701, 0.7184]]}, "structure_after_r2scan": {"lattice_angstrom": [[9.567, 5.524, 0.0], [-9.567, 5.524, 0.0], [0.0, 0.0, 48.572]], "sites_fractional": [["Ga", 0.0038, 0.4966, 0.5782], ["Ga", 0.1706, 0.8341, 0.5792], ["Ga", 0.9965, 0.9979, 0.5772], ["Ga", 0.1655, 0.3309, 0.5794], ["Ga", 0.3351, 0.6645, 0.5764], ["Ga", 0.3312, 0.1687, 0.577], ["Ga", 0.5024, 0.502, 0.578], ["Ga", 0.6644, 0.829, 0.5764], ["Ga", 0.4994, 0.0011, 0.5782], ["Ga", 0.6721, 0.3391, 0.5763], ["Ga", 0.8397, 0.6709, 0.5765], ["Ga", 0.8336, 0.166, 0.5771], ["N", 0.1682, 0.668, 0.5652], ["N", 0.3328, 0.0015, 0.5649], ["N", 0.1633, 0.1646, 0.5647], ["N", 0.3336, 0.4962, 0.5645], ["N", 0.5005, 0.8361, 0.5644], ["N", 0.501, 0.3329, 0.5643], ["N", 0.6706, 0.6665, 0.5634], ["N", 0.8322, 0.9978, 0.5632], ["N", 0.6654, 0.168, 0.565], ["N", 0.8408, 0.5034, 0.5641], ["N", 0.0065, 0.8358, 0.5651], ["N", 0.0014, 0.3307, 0.564], ["Ga", 0.1665, 0.6669, 0.5247], ["Ga", 0.3331, 0.0001, 0.5246], ["Ga", 0.1659, 0.1669, 0.5245], ["Ga", 0.3332, 0.4987, 0.5245], ["Ga", 0.5004, 0.8342, 0.5242], ["Ga", 0.5001, 0.3335, 0.5243], ["Ga", 0.667, 0.6665, 0.5239], ["Ga", 0.8333, 0.9998, 0.5239], ["Ga", 0.6664, 0.1666, 0.5245], ["Ga", 0.835, 0.5006, 0.5241], ["Ga", 0.0014, 0.834, 0.5244], ["Ga", 0.0007, 0.3329, 0.5243], ["N", 0.0, 0.5, 0.511], ["N", 0.1667, 0.8333, 0.511], ["N", 0.0, 0.0, 0.511], ["N", 0.1667, 0.3333, 0.511], ["N", 0.3333, 0.6667, 0.511], ["N", 0.3333, 0.1667, 0.511], ["N", 0.5, 0.5, 0.511], ["N", 0.6667, 0.8333, 0.511], ["N", 0.5, 0.0, 0.511], ["N", 0.6667, 0.3333, 0.511], ["N", 0.8333, 0.6667, 0.511], ["N", 0.8333, 0.1667, 0.511], ["Ga", 0.0, 0.5, 0.4707], ["Ga", 0.1667, 0.8333, 0.4707], ["Ga", 0.0, 0.0, 0.4707], ["Ga", 0.1667, 0.3333, 0.4707], ["Ga", 0.3333, 0.6667, 0.4707], ["Ga", 0.3333, 0.1667, 0.4707], ["Ga", 0.5, 0.5, 0.4707], ["Ga", 0.6667, 0.8333, 0.4707], ["Ga", 0.5, 0.0, 0.4707], ["Ga", 0.6667, 0.3333, 0.4707], ["Ga", 0.8333, 0.6667, 0.4707], ["Ga", 0.8333, 0.1667, 0.4707], ["N", 0.1667, 0.6667, 0.4575], ["N", 0.3333, 1.0, 0.4575], ["N", 0.1667, 0.1667, 0.4575], ["N", 0.3333, 0.5, 0.4575], ["N", 0.5, 0.8333, 0.4575], ["N", 0.5, 0.3333, 0.4575], ["N", 0.6667, 0.6667, 0.4575], ["N", 0.8333, 1.0, 0.4575], ["N", 0.6667, 0.1667, 0.4575], ["N", 0.8333, 0.5, 0.4575], ["N", 0.0, 0.8333, 0.4575], ["N", 1.0, 0.3333, 0.4575], ["Ga", 0.1667, 0.6667, 0.4172], ["Ga", 0.3333, 1.0, 0.4172], ["Ga", 0.1667, 0.1667, 0.4172], ["Ga", 0.3333, 0.5, 0.4172], ["Ga", 0.5, 0.8333, 0.4172], ["Ga", 0.5, 0.3333, 0.4172], ["Ga", 0.6667, 0.6667, 0.4172], ["Ga", 0.8333, 1.0, 0.4172], ["Ga", 0.6667, 0.1667, 0.4172], ["Ga", 0.8333, 0.5, 0.4172], ["Ga", 0.0, 0.8333, 0.4172], ["Ga", 1.0, 0.3333, 0.4172], ["N", 0.0, 0.5, 0.4041], ["N", 0.1667, 0.8333, 0.4041], ["N", 0.0, 0.0, 0.4041], ["N", 0.1667, 0.3333, 0.4041], ["N", 0.3333, 0.6667, 0.4041], ["N", 0.3333, 0.1667, 0.4041], ["N", 0.5, 0.5, 0.4041], ["N", 0.6667, 0.8333, 0.4041], ["N", 0.5, 0.0, 0.4041], ["N", 0.6667, 0.3333, 0.4041], ["N", 0.8333, 0.6667, 0.4041], ["N", 0.8333, 0.1667, 0.4041], ["Ga", 0.0, 0.5, 0.3638], ["Ga", 0.1667, 0.8333, 0.3638], ["Ga", 0.0, 0.0, 0.3638], ["Ga", 0.1667, 0.3333, 0.3638], ["Ga", 0.3333, 0.6667, 0.3638], ["Ga", 0.3333, 0.1667, 0.3638], ["Ga", 0.5, 0.5, 0.3638], ["Ga", 0.6667, 0.8333, 0.3638], ["Ga", 0.5, 0.0, 0.3638], ["Ga", 0.6667, 0.3333, 0.3638], ["Ga", 0.8333, 0.6667, 0.3638], ["Ga", 0.8333, 0.1667, 0.3638], ["N", 0.1667, 0.6667, 0.3506], ["N", 0.3333, 1.0, 0.3506], ["N", 0.1667, 0.1667, 0.3506], ["N", 0.3333, 0.5, 0.3506], ["N", 0.5, 0.8333, 0.3506], ["N", 0.5, 0.3333, 0.3506], ["N", 0.6667, 0.6667, 0.3506], ["N", 0.8333, 1.0, 0.3506], ["N", 0.6667, 0.1667, 0.3506], ["N", 0.8333, 0.5, 0.3506], ["N", 0.0, 0.8333, 0.3506], ["N", 1.0, 0.3333, 0.3506], ["H", 0.3333, 1.0, 0.3296], ["H", 0.1667, 0.1667, 0.3296], ["H", 0.3333, 0.5, 0.3296], ["H", 0.5, 0.8333, 0.3296], ["H", 0.6667, 0.6667, 0.3296], ["H", 0.6667, 0.1667, 0.3296], ["H", 0.8333, 0.5, 0.3296], ["H", 0.0, 0.8333, 0.3296], ["H", 1.0, 0.3333, 0.3296], ["Ga", 0.0072, 0.5047, 0.9952], ["Ga", 0.168, 0.8322, 0.002], ["Ga", 0.9976, 0.0001, 0.0011], ["Ga", 0.162, 0.3326, 0.9981], ["Ga", 0.3327, 0.6679, 0.9992], ["Ga", 0.3266, 0.167, 0.0025], ["Ga", 0.4991, 0.5032, 0.9985], ["Ga", 0.6719, 0.8402, 0.9977], ["Ga", 0.4999, 0.0001, 0.9987], ["Ga", 0.6539, 0.327, 0.0001], ["Ga", 0.8305, 0.665, 0.0049], ["Ga", 0.833, 0.1661, 0.0029], ["N", 0.167, 0.6656, 0.0142], ["N", 0.3347, 0.0017, 0.0133], ["N", 0.1599, 0.1674, 0.0149], ["N", 0.3299, 0.4994, 0.012], ["N", 0.503, 0.8346, 0.0117], ["N", 0.4975, 0.3354, 0.0144], ["N", 0.6665, 0.6715, 0.0126], ["N", 0.8315, 0.9976, 0.0148], ["N", 0.6644, 0.1682, 0.0131], ["N", 0.8296, 0.4952, 0.0103], ["N", 0.9985, 0.8319, 0.0135], ["N", 0.9997, 0.3376, 0.0126], ["Ga", 0.1667, 0.6654, 0.0534], ["Ga", 0.3344, 0.0005, 0.0535], ["Ga", 0.1656, 0.1677, 0.054], ["Ga", 0.332, 0.4994, 0.0525], ["Ga", 0.5005, 0.8334, 0.0525], ["Ga", 0.4999, 0.3341, 0.0538], ["Ga", 0.665, 0.6676, 0.0534], ["Ga", 0.8327, 0.9989, 0.054], ["Ga", 0.6658, 0.1666, 0.0534], ["Ga", 0.8338, 0.4977, 0.0529], ["Ga", 0.001, 0.8345, 0.0541], ["Ga", 0.0015, 0.3351, 0.0527], ["N", 0.0, 0.5, 0.0666], ["N", 0.1667, 0.8333, 0.0666], ["N", 0.0, 0.0, 0.0666], ["N", 0.1667, 0.3333, 0.0666], ["N", 0.3333, 0.6667, 0.0666], ["N", 0.3333, 0.1667, 0.0666], ["N", 0.5, 0.5, 0.0666], ["N", 0.6667, 0.8333, 0.0666], ["N", 0.5, 0.0, 0.0666], ["N", 0.6667, 0.3333, 0.0666], ["N", 0.8333, 0.6667, 0.0666], ["N", 0.8333, 0.1667, 0.0666], ["Ga", 0.0, 0.5, 0.1069], ["Ga", 0.1667, 0.8333, 0.1069], ["Ga", 0.0, 0.0, 0.1069], ["Ga", 0.1667, 0.3333, 0.1069], ["Ga", 0.3333, 0.6667, 0.1069], ["Ga", 0.3333, 0.1667, 0.1069], ["Ga", 0.5, 0.5, 0.1069], ["Ga", 0.6667, 0.8333, 0.1069], ["Ga", 0.5, 0.0, 0.1069], ["Ga", 0.6667, 0.3333, 0.1069], ["Ga", 0.8333, 0.6667, 0.1069], ["Ga", 0.8333, 0.1667, 0.1069], ["N", 0.1667, 0.6667, 0.1201], ["N", 0.3333, 1.0, 0.1201], ["N", 0.1667, 0.1667, 0.1201], ["N", 0.3333, 0.5, 0.1201], ["N", 0.5, 0.8333, 0.1201], ["N", 0.5, 0.3333, 0.1201], ["N", 0.6667, 0.6667, 0.1201], ["N", 0.8333, 1.0, 0.1201], ["N", 0.6667, 0.1667, 0.1201], ["N", 0.8333, 0.5, 0.1201], ["N", 0.0, 0.8333, 0.1201], ["N", 1.0, 0.3333, 0.1201], ["Ga", 0.1667, 0.6667, 0.1604], ["Ga", 0.3333, 1.0, 0.1604], ["Ga", 0.1667, 0.1667, 0.1604], ["Ga", 0.3333, 0.5, 0.1604], ["Ga", 0.5, 0.8333, 0.1604], ["Ga", 0.5, 0.3333, 0.1604], ["Ga", 0.6667, 0.6667, 0.1604], ["Ga", 0.8333, 1.0, 0.1604], ["Ga", 0.6667, 0.1667, 0.1604], ["Ga", 0.8333, 0.5, 0.1604], ["Ga", 0.0, 0.8333, 0.1604], ["Ga", 1.0, 0.3333, 0.1604], ["N", 0.0, 0.5, 0.1736], ["N", 0.1667, 0.8333, 0.1736], ["N", 0.0, 0.0, 0.1736], ["N", 0.1667, 0.3333, 0.1736], ["N", 0.3333, 0.6667, 0.1736], ["N", 0.3333, 0.1667, 0.1736], ["N", 0.5, 0.5, 0.1736], ["N", 0.6667, 0.8333, 0.1736], ["N", 0.5, 0.0, 0.1736], ["N", 0.6667, 0.3333, 0.1736], ["N", 0.8333, 0.6667, 0.1736], ["N", 0.8333, 0.1667, 0.1736], ["Ga", 0.0, 0.5, 0.2139], ["Ga", 0.1667, 0.8333, 0.2139], ["Ga", 0.0, 0.0, 0.2139], ["Ga", 0.1667, 0.3333, 0.2139], ["Ga", 0.3333, 0.6667, 0.2139], ["Ga", 0.3333, 0.1667, 0.2139], ["Ga", 0.5, 0.5, 0.2139], ["Ga", 0.6667, 0.8333, 0.2139], ["Ga", 0.5, 0.0, 0.2139], ["Ga", 0.6667, 0.3333, 0.2139], ["Ga", 0.8333, 0.6667, 0.2139], ["Ga", 0.8333, 0.1667, 0.2139], ["N", 0.1667, 0.6667, 0.2271], ["N", 0.3333, 1.0, 0.2271], ["N", 0.1667, 0.1667, 0.2271], ["N", 0.3333, 0.5, 0.2271], ["N", 0.5, 0.8333, 0.2271], ["N", 0.5, 0.3333, 0.2271], ["N", 0.6667, 0.6667, 0.2271], ["N", 0.8333, 1.0, 0.2271], ["N", 0.6667, 0.1667, 0.2271], ["N", 0.8333, 0.5, 0.2271], ["N", 0.0, 0.8333, 0.2271], ["N", 1.0, 0.3333, 0.2271], ["H", 0.3333, 1.0, 0.2481], ["H", 0.1667, 0.1667, 0.2481], ["H", 0.3333, 0.5, 0.2481], ["H", 0.5, 0.8333, 0.2481], ["H", 0.6667, 0.6667, 0.2481], ["H", 0.6667, 0.1667, 0.2481], ["H", 0.8333, 0.5, 0.2481], ["H", 0.0, 0.8333, 0.2481], ["H", 1.0, 0.3333, 0.2481], ["Si", 0.6365, 0.8593, 0.82], ["N", 0.3059, 0.1931, 0.9653], ["O", 0.0938, 0.4665, 0.8219], ["N", 0.305, 0.1736, 0.8716], ["O", 0.8164, 0.013, 0.6574], ["O", 0.1518, 0.123, 0.6583], ["O", 0.6628, 0.795, 0.7424], ["Ca", 0.0034, 0.854, 0.6505], ["O", 0.5853, 0.8026, 0.8514], ["N", 0.2635, 0.0935, 0.7083], ["Si", 0.8136, 0.7046, 0.8976], ["O", 0.6968, 0.2248, 0.9239], ["Ca", 0.9326, 0.3071, 0.9344], ["O", 0.7782, 0.5943, 0.7821], ["O", 0.3272, 0.6532, 0.7099], ["N", 0.8167, 0.1236, 0.6142], ["Ca", 0.0105, 0.0831, 0.8825], ["O", 0.2401, 0.8131, 0.7972], ["N", 0.6314, 0.7304, 0.7987], ["O", 0.3771, 0.3565, 0.6559], ["O", 0.404, 0.6454, 0.7651], ["Si", 0.3744, 0.0534, 0.6923], ["Si", 0.0889, 0.407, 0.6355], ["Si", 0.7334, 0.5186, 0.69], ["N", 0.5516, 0.5146, 0.6149], ["Si", 0.6972, 0.232, 0.692], ["Si", 0.5512, 0.1342, 0.9394], ["O", 0.8502, 0.661, 0.6155], ["Si", 0.4997, 0.422, 0.7361], ["Si", 0.4511, 0.3344, 0.9527], ["Ca", 0.699, 0.434, 0.9155], ["N", 0.2499, 0.7412, 0.7465], ["O", 0.3551, 0.8007, 0.6549], ["O", 0.1241, 0.7338, 0.7001], ["O", 0.6568, 0.5356, 0.8315], ["O", 0.1767, 0.1285, 0.9192], ["O", 0.4431, 0.3211, 0.9182], ["Si", 0.2023, 0.8351, 0.7658], ["Si", 0.3006, 0.1364, 0.7434], ["Si", 0.2776, 0.6008, 0.7435], ["O", 0.9687, 0.3007, 0.6572], ["Ca", 0.5205, 0.2224, 0.6407], ["Si", 0.1998, 0.3264, 0.731], ["Ca", 0.0549, 0.8602, 0.9297], ["O", 0.5304, 0.191, 0.6913], ["O", 0.1659, 0.8122, 0.965], ["O", 0.4479, 0.8716, 0.8891], ["N", 0.5118, 0.4995, 0.9606], ["Ca", 0.8065, 0.977, 0.7183], ["O", 0.4666, 0.0098, 0.6164], ["Si", 0.7536, 0.4989, 0.853], ["Si", 0.3624, 0.8694, 0.8207], ["O", 0.8632, 0.4767, 0.8351], ["Si", 0.2431, 0.0209, 0.8553], ["N", 0.0281, 0.7649, 0.7537], ["N", 0.1654, 0.3221, 0.6189], ["O", 0.1082, 0.2264, 0.7049], ["O", 0.7799, 0.4007, 0.6879], ["O", 0.329, 0.6883, 0.9612], ["Si", 0.1511, 0.1613, 0.9519], ["Si", 0.1831, 0.6834, 0.9509], ["Ca", 0.4607, 0.447, 0.8663], ["O", 0.6449, 0.6246, 0.8994], ["O", 0.3945, 0.612, 0.8851], ["O", 0.755, 0.1744, 0.7151], ["O", 0.6959, 0.1712, 0.6608], ["N", 0.3989, 0.0601, 0.9179], ["Si", 0.0516, 0.1274, 0.7736], ["O", 0.891, 0.0879, 0.9198], ["Si", 0.9571, 0.9346, 0.8196], ["O", 0.3634, 0.4096, 0.7208], ["O", 0.3292, 0.014, 0.6597], ["O", 0.853, 0.6338, 0.8717], ["Si", 0.3489, 0.656, 0.6454], ["O", 0.623, 0.4821, 0.7139], ["Si", 0.3262, 0.8961, 0.9017], ["O", 0.4624, 0.265, 0.7457], ["O", 0.0866, 0.9895, 0.8421], ["Si", 0.7053, 0.5249, 0.6249], ["Si", 0.9324, 0.422, 0.8132], ["Si", 0.2457, 0.247, 0.6359], ["O", 0.0642, 0.2252, 0.8021], ["N", 0.662, 0.5243, 0.6593], ["O", 0.6793, 0.8322, 0.6141], ["O", 0.8346, 0.1395, 0.9663], ["O", 0.0282, 0.9876, 0.7896], ["O", 0.5242, 0.0161, 0.9615], ["Si", 0.4338, 0.7474, 0.8674], ["Si", 0.3343, 0.1652, 0.9047], ["O", 0.89, 0.5295, 0.7361], ["Si", 0.8135, 0.9725, 0.624], ["O", 0.286, 0.0029, 0.7598], ["O", 0.2135, 0.9024, 0.8802], ["O", 0.956, 0.9682, 0.6155], ["O", 0.3924, 0.93, 0.7055], ["Si", 0.3332, 0.9082, 0.6356], ["N", 0.1483, 0.4326, 0.744], ["N", 0.8351, 0.2522, 0.8053], ["O", 0.1355, 0.2979, 0.9591], ["O", 0.9849, 0.9508, 0.6939], ["O", 0.6405, 0.3783, 0.8717], ["O", 0.7124, 0.8656, 0.959], ["O", 0.8658, 0.6562, 0.9251], ["O", 0.8752, 0.6701, 0.6961], ["O", 0.6972, 0.3784, 0.6146], ["O", 0.5699, 0.2793, 0.9599], ["Si", 0.8512, 0.0171, 0.9499], ["O", 0.2016, 0.5276, 0.6557], ["O", 0.4728, 0.6338, 0.6583], ["O", 0.8748, 0.769, 0.8214], ["O", 0.961, 0.5128, 0.7845], ["O", 0.186, 0.8451, 0.6188], ["O", 0.9222, 0.1124, 0.7565], ["O", 0.5462, 0.5272, 0.7614], ["O", 0.3449, 0.9974, 0.8341], ["Ca", 0.8993, 0.3064, 0.7521], ["Si", 0.898, 0.1622, 0.8199], ["Si", 0.1427, 0.3539, 0.8284], ["O", 0.3191, 0.1846, 0.6152], ["Si", 0.5054, 0.5141, 0.6482], ["Ca", 0.5138, 0.6682, 0.929], ["Si", 0.7274, 0.6537, 0.8076], ["O", 0.9109, 0.8702, 0.8959], ["N", 0.0402, 0.5259, 0.9572], ["Si", 0.5663, 0.6854, 0.7647], ["Si", 0.2792, 0.7691, 0.7124], ["O", 0.0238, 0.4719, 0.6146], ["N", 0.0003, 0.0117, 0.9619], ["O", 0.3281, 0.7487, 0.8436], ["Si", 0.9105, 0.6033, 0.7671], ["O", 0.3585, 0.6647, 0.6128], ["O", 0.5251, 0.9131, 0.8104], ["O", 0.2948, 0.4005, 0.8356], ["N", 0.1973, 0.2006, 0.7543], ["Si", 0.1241, 0.0989, 0.6919], ["N", 0.8246, 0.9855, 0.8232], ["Si", 0.8276, 0.1644, 0.6476], ["O", 0.0055, 0.2348, 0.8479], ["O", 0.2187, 0.7555, 0.9195], ["Si", 0.9882, 0.6855, 0.7203]]}, "definitions": "The barrier for holes is the channel's valence edge less the insulator's, and that for electrons is the insulator's conduction edge less the channel's. By our own rule, the glass's valence edge passes over one filled level for every 20 anions, which in oxides usually puts it 0.2 to 0.7 eV under the highest, and with nitrogen can put it further. Its conduction edge passes over up to as many empty levels that are spread over fewer than ten atoms.", "run_times": ["r²SCAN and HSE06 on the channel's crystal (4 atoms): 11 s on 16 vCPUs (Intel Xeon).", "melt, quench and vibrations of the glass with PET-MAD, 6 runs (119 atoms): 2,065 to 2,385 s each on 4 vCPUs (AMD EPYC).", "r²SCAN relaxation of the glass in the DFT code, 6 runs (119 atoms): 214 to 523 s each on 16 vCPUs (Intel Xeon).", "levels of the glass in the DFT code, once with HSE06 and twice with dielectric-dependent PBE0, 6 runs (119 atoms): 252 to 469 s each on 16 vCPUs (Intel Xeon).", "melt and quench of the insulator on the channel with PET-MAD, 10 runs (308 atoms): 1,116 to 2,116 s each on 16 vCPUs (AMD EPYC, Intel Xeon).", "r²SCAN relaxation of the stack in the DFT code, 10 runs (398 atoms): 508 to 1,209 s each on 16 vCPUs (Intel Xeon)."]}